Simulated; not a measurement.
{"step": "CH2C* → CH2* + C*", "face": "NiSi(111)", "about": "Part of a network of reactions for the thermal atomic layer deposition of NiSi on itself. The slab was cut from the crystal at rev-vdW-DF2's lattice (a = 5.156, b = 3.364, c = 5.600 Å), and is 8.2 Å thick, with its lowest 57% of atoms held and Ni and Si outermost. In rev-vdW-DF2 it had the lowest surface energy, by only 1 to 3%, of 39 endings of 9 low-index faces that aren't polar, each in its smallest cell, at chemical potentials midway between those of the film's equilibria with its two neighbouring solids. In rev-vdW-DF2's tests of this slab with Cl, CO and an adatom, a finer k-mesh than the energies' moved an energy of adsorption by up to 0.01 eV (0.8%), a wider cell (where the site was the same) by 0.009 eV (0.7%), and more held layers by 0.03 eV (2.3%), where the percentages are of those energies' mean size.", "method": "Plane-wave PAW DFT in our DFT code. rev-vdW-DF2 made the structures and vibrations, from starts that learned potentials proposed, and r²SCAN+rVV10, optB88-vdW and RPBE are single points on those structures. optB88-vdW is close kin to rev-vdW-DF2, so their agreement shows little, and RPBE has no dispersion, so it binds large fragments too weakly. A star marks what is adsorbed. Each fragment is alone in its cell on a clean face, where a film that grows is crowded and rough. Energies are electronic, with no zero-point energy unless they say so. The slab is Ni42Si48, with its lowest 51 atoms held, in a cell of 1.16 nm² by 25 Å, with a dipole correction. Its k-mesh is 2×2 shifted for structures and 3×3 shifted for energies, which are extrapolated from a Gaussian smearing of 0.2 eV. Each energy had a search for lower electronic states. rev-vdW-DF2's also tested for a magnet, and the other methods have spin only where it found one. Wavenumbers are with the slab held still, so by the reduced mass the stretch of a bond to one of its atoms is too low, by up to about half where that atom is much the lighter. Reactants and products are each at their lowest found, and apart, from runs that aren't among those timed here. Atoms count as bonded within 1.22 times the sum of their covalent radii plus 0.1 Å, and hollows of different stacking aren't told apart.", "search": "The learned potential PET-MAD began 18 scans and 40 guesses with the bonds half made, and refined the lowest, which it also tried at 24 other places. Another learned potential climbed from 32 copies of the lowest tops. DFT tried 2 of the lowest paths, and a lower one may exist. Moves between sites and conformers are taken to be faster than the step. One calculator jumped between all these structures, which is the likely cause of any warning on its trajectory's energy.", "known_errors": ["Against 15 barriers of small molecules on Ru, Rh, Ir and NiAl, derived from measurements (three are those of functionals that match molecular beams, one of them RPBE), the mean absolute error was 0.41 eV (46% of the mean size) in rev-vdW-DF2, 0.50 (55%) in r²SCAN+rVV10, 0.35 (39%) in optB88-vdW and 0.16 (18%) in RPBE. On average rev-vdW-DF2 put the 7 from the gas 0.56 eV (77%) too low, the 5 splittings on the surface 0.29 eV (31%) too low and the 3 recombinations 0.28 eV (22%) too high. In rev-vdW-DF2, 29 differences between them of over 0.2 eV (0.87 on average) were 58% off, and 86% had the right sign. So rev-vdW-DF2 missed our pass mark (0.2 eV and 25%, with differences under 50% off and 85% right in sign). RPBE met it. Trends between faces are barely tested. No measured case had a halogen, a precursor or a large ligand, or was on Mo or a silicide.", "A random 162 steps were searched again on PET-MAD alone, about three times as hard and from another seed. In rev-vdW-DF2 its top was over 0.1 eV lower (about 14% of a typical barrier) in 24, and that much higher in 11. Only 10 of the lower ones were converged saddles that lead to the products, and those were at most 0.5 eV lower.", "As a test of the program alone, VASP made r²SCAN+rVV10 single points on the same structures for 1099 steps of smaller fragments without spin. Its barriers differed from our DFT code's by a mean 0.004 eV (0.6% of their mean size), and by at most 0.03."], "outcome": "The top is a saddle that was converged on DFT's forces, with a negative curvature along its mode. DFT relaxations from its two sides gave the structures before and after it. Those could stop at 0.05 eV/Å, so either may be a shelf and no true minimum.", "top_above_the_reactants_eV": {"rev-vdW-DF2": 2.24, "r²SCAN+rVV10": 2.24, "optB88-vdW": 2.25, "RPBE": 2.24, "range": "0.01 eV, 0% of their mean size (0.01 eV without RPBE)"}, "reaction_energy_eV": {"rev-vdW-DF2": 0.39, "r²SCAN+rVV10": 0.21, "optB88-vdW": 0.37, "RPBE": 0.4, "range": "0.19 eV, 55% of their mean size (0.18 eV without RPBE)", "signs": "agree"}, "rates": {"about": "By transition-state theory, at kT/h over the highest in free energy of the top and the two sides, with no tunnelling, diffusion or count of equivalent paths. Where two fragments meet, a constant is per site, and is to be multiplied by both coverages. The adsorbate's atoms vibrate harmonically on a rigid slab, with imaginary modes and those under 50 cm⁻¹ raised to that, which understates the entropy of what is loosely bound.", "°C": [200, 300, 400], "forward": {"rev-vdW-DF2_zero_point_change_to_the_top_eV": -0.08, "rev-vdW-DF2_prefactor_over_the_top_at_300_°C_per_s": "8.8e+12", "log10_rate_constant_per_s": {"rev-vdW-DF2": [-10.2, -6.1, -3.2], "r²SCAN+rVV10": [-10.1, -6.1, -3.2], "optB88-vdW": [-10.2, -6.1, -3.2], "RPBE": [-10.2, -6.1, -3.2], "range": [0.1, 0.0, 0.0], "range_without_RPBE": [0.1, 0.0, 0.0]}}, "backward": {"rev-vdW-DF2_zero_point_change_to_the_top_eV": -0.04, "rev-vdW-DF2_prefactor_over_the_top_at_300_°C_per_s": "8.6e+12", "log10_rate_constant_per_s": {"rev-vdW-DF2": [-6.5, -3.0, -0.6], "r²SCAN+rVV10": [-8.3, -4.6, -1.9], "optB88-vdW": [-6.7, -3.2, -0.8], "RPBE": [-6.4, -3.0, -0.6], "range": [1.9, 1.6, 1.3], "range_without_RPBE": [1.8, 1.6, 1.3]}}}, "in_rev-vdW-DF2": {"apart": {"CH2C*": "C to 1 Ni and 2 Si; C to 1 Si", "CH2*": "C to 2 Si", "C*": "C to 1 Ni and 3 Si"}, "along_the_path": {"before": {"eV_against_the_top_on_the_structures_mesh": -1.44, "parting_C1–C2_Å": 1.4, "bonded": "C to 1 Ni and 2 Si; C to 1 Ni"}, "top": {"eV_against_the_top_on_the_structures_mesh": 0.0, "parting_C1–C2_Å": 2.26, "bonded": "C to 1 Ni and 2 Si; C to 1 Ni and 1 Si"}, "after": {"eV_against_the_top_on_the_structures_mesh": -0.23, "parting_C1–C2_Å": 2.88, "bonded": "C to 2 Ni and 2 Si; C to 1 Ni and 1 Si"}}, "at_the_top": {"bonds_to_the_slab_Å": {"C1–Si(s)": [1.83, 1.84], "C1–Ni(s)": [1.9], "C2–Si(s)": [1.86], "C2–Ni(s)": [2.03]}, "own_bonds_Å": {"C2–H3": 1.1, "C2–H4": 1.1}, "bader_charge_e": -2.43, "bader_charges_e": {"C1": -1.67, "C2": -0.86, "H3": 0.04, "H4": 0.05}, "work_function_eV": {"clean": 4.92, "with_it": 4.78}, "d_band_centre_of_the_bonded_atoms_when_clean_eV": -2.02, "largest_move_of_a_slab_atom_Å": 0.7, "wavenumbers_cm-1": "135 321 377 446 568 645 679 785 872 1321 2974 3048", "structure_Å": "C1 0.00 0.00 0.63; C2 0.42 -2.15 1.18; H3 1.35 -1.63 1.46; H4 -0.17 -2.41 2.06; Si(s) 1.35 0.68 -0.40; Ni(s) -0.92 -1.45 -0.17; Si(s) -1.40 0.92 -0.14; Si(s) 0.55 -3.46 -0.14"}}, "doubts": ["Some of these results are doubtful; see the notes after them."], "notes_on_the_results": {"doubts": ["C* moves distant atoms of the slab by up to 0.46 Å, so its energy may include a change of the face itself.", "On a rigid slab the saddle has no imaginary mode, so its lowest one is left out of the rates."]}, "run_times": ["a search for a fragment's poses with the learned potential PET-MAD (94 atoms): 210 s on 16 vCPUs (AMD EPYC).", "a search for a step's saddles with the learned potential PET-MAD (94 atoms): 1,089 s on 16 vCPUs (AMD EPYC).", "rev-vdW-DF2 search for a saddle and its ends in our DFT code, with the learned potential PET-MAD choosing the steps (94 atoms): 753 s on 16 vCPUs (AMD EPYC).", "rev-vdW-DF2 relaxation of a slab in our DFT code (90 atoms): 40 s on 16 vCPUs (AMD EPYC).", "rev-vdW-DF2 single point on a slab in our DFT code, with a search for lower electronic states, 3 runs (90 to 94 atoms): 27 to 431 s each on 16 vCPUs (AMD EPYC).", "r²SCAN+rVV10 single point on a slab in our DFT code, with a search for lower electronic states, 2 runs (90 to 94 atoms): 126 to 188 s each on 16 vCPUs (AMD EPYC).", "optB88-vdW single point on a slab in our DFT code, with a search for lower electronic states, 2 runs (90 to 94 atoms): 44 to 75 s each on 16 vCPUs (AMD EPYC).", "RPBE single point on a slab in our DFT code, with a search for lower electronic states, 2 runs (90 to 94 atoms): 29 to 73 s each on 16 vCPUs (AMD EPYC).", "searches for saddles and their ends with a learned potential, and not DFT (94 atoms): 9 s on one shared H100.", "rev-vdW-DF2 force constants of an adsorbate by finite differences in our DFT code (94 atoms): 475 s on 16 vCPUs (AMD EPYC)."]}